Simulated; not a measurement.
{"formula": "Fe4Ni5Pt4", "space_group": "I4/m", "property": "electric field gradients and quadrupole couplings", "method": {"name": "r²SCAN", "program": "our DFT code", "known_error": "These runs use our DFT code's usual PAW data, as the ground state did."}, "notes": ["The gradients are for atoms at rest. Vzz is the tensor's principal value of largest size. A coupling is the size of eQVzz/h, for the isotope's tabulated quadrupole moment Q (Stone, IAEA, INDC(NDS)-0833, 2021). A site's number counts its element's sites in the structure's order.", "Spin–orbit coupling is left out, which can move the gradients at and beside Pt. In our tests it moved some heavy elements' by next to nothing, and Bi's in Bi₂Se₃ by over half.", "We haven't compared a gradient at Pt with measurement, so the known error doesn't cover it.", "The gradients are those of the magnetic state, whose order, uneven filling of the orbitals or slight distortion can give a site a gradient or an asymmetry that the structure's symmetry forbids. Where it makes a site's atoms differ, the largest is given. An NQR line leaves out the hyperfine field of that order, which would split it.", "The remaining notes are on the crystal's structure and ground state.", "r²SCAN puts the magnetic metals Cr, Fe and Co too low in energy beside many of their compounds, so one that has been made can seem unstable, most of all where that element is among its competing phases.", "r²SCAN can give a metal moments that are too large, or that the real one lacks, and can choose the wrong order."], "caution": "Some of these results are doubtful; see the notes after them.", "values": {"sites": {"Fe": {"Vzz_1e21_V_per_m2": -3.0, "asymmetry": 0.51}, "Ni1": {"Vzz_1e21_V_per_m2": 1.19, "asymmetry": 0.0, "isotope": "61Ni", "quadrupole_coupling_size_MHz": 4.67, "highest_NQR_line_MHz": 2.34}, "Ni2": {"Vzz_1e21_V_per_m2": -3.13, "asymmetry": 0.2, "isotope": "61Ni", "quadrupole_coupling_size_MHz": 12.3, "highest_NQR_line_MHz": 6.18}, "Pt": {"Vzz_1e21_V_per_m2": -3.29, "asymmetry": 0.53, "Vzz_axis": "at right angles to c (along its bonds to Fe and Ni)"}}}, "structure": {"cell": {"a": 9.427, "c": 3.713}, "sites": [["Fe", "8h", 0.139, 0.2217, 0], ["Ni", "2a", 0, 0, 0], ["Ni", "8h", 0.319, 0.4555, 0], ["Pt", "8h", 0.0909, 0.6273, 0]], "relaxed_in": "r²SCAN", "starting_structure": "a calculated one from the Alexandria database"}, "ground_state": {"method": "r²SCAN", "program": "our DFT code", "energy_above_hull_meV_per_atom": 60, "magnetic_order": "ferromagnetic"}, "notes_on_the_results": {"notes": ["By Löwdin's projections in our DFT code, Pt's d orbitals hold 9.06 electrons, and dxy + dx²−y² − (dxz + dyz)/2 − dz² is 0.00, with z along the axis of Vzz. These counts move charge from anions to cations, so they compare only between sites with like neighbours, and to about 0.03 electron. A positive imbalance makes Vzz more positive, but uneven p orbitals, which aren't counted, often outweigh it.", "The gradient at Pt is what is left of large parts that cancel.", "The gradient at Ni1 and Ni2 is less sure than the known error says. In our repeats of gradients over 0.3 × 10²¹ V/m² that passed our other checks, our DFT code's and VASP's sizes differed by over a quarter at 17 of 48 sites of Ni, against 4% of the sites of most other elements.", "At Fe, Ni1 and Ni2, a coarser mesh of k-points may change the gradient by up to a quarter, or by 0.04 × 10²¹ V/m² where it is small."]}, "run_times": {"this_property": ["Our DFT code, r²SCAN single point with electric field gradients (13 atoms, 1,296 k-points, spin-polarised): 82 s on 16 vCPUs (Intel Xeon).", "Our DFT code, r²SCAN single point with electric field gradients on a coarser k-mesh as a check (13 atoms, 648 k-points, spin-polarised): 2.5 min on 16 vCPUs (Intel Xeon).", "Our DFT code, r²SCAN single point (13 atoms, 648 k-points, spin-polarised): 71 s on 16 vCPUs (Intel Xeon).", "Together these used 80 vCPU-minutes."]}}